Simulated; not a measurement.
{"formula": "KF2", "space_group": "C2", "property": "electric field gradients and quadrupole couplings", "method": {"name": "r²SCAN", "program": "dft", "known_error": "In our tests on 74 crystals, none a known magnet or with a U, 83 quadrupole couplings lay typically 10% from the measured ones, but small ones can be far off, and in four salts with nearly degenerate d orbitals Fe's Mössbauer splittings were mostly 1.6 to 3 times too large."}, "notes": ["The gradients are for atoms at rest. Vzz is the tensor's principal value of largest size. A coupling is the size of eQVzz/h, for the isotope's tabulated quadrupole moment Q (Stone, IAEA, INDC(NDS)-0833, 2021). A site's number counts its element's sites in the structure's order.", "The gradients are those of the magnetic state, whose order, uneven filling of the orbitals or slight distortion can give a site a gradient or an asymmetry that the structure's symmetry forbids. Where it makes a site's atoms differ, the largest is given. An NQR line leaves out the hyperfine field of that order, which would split it.", "The remaining notes are on the crystal's structure and ground state.", "Where the moments lie on non-metals, the gap in r²SCAN can be far narrower than a hybrid functional's.", "r²SCAN can choose the wrong magnetic order, or give one to a crystal that really has none."], "caution": "The crystal's structure or ground state is in some doubt; see the notes after the results.", "values": {"sites": {"K1": {"Vzz_1e21_V_per_m2": 1.22, "asymmetry": 0.09, "Vzz_axis": "at 89° to its shortest bond (to F)", "isotope": "39K", "quadrupole_coupling_size_MHz": 1.78, "highest_NQR_line_MHz": 0.893}, "K2": {"Vzz_1e21_V_per_m2": -1.0, "asymmetry": 0.01, "Vzz_axis": "at 71° to its shortest bond (to F)", "isotope": "39K", "quadrupole_coupling_size_MHz": 1.45, "highest_NQR_line_MHz": 0.727}, "K3": {"Vzz_1e21_V_per_m2": -1.69, "asymmetry": 0.41, "Vzz_axis": "at 34° to its shortest bond (to F)", "isotope": "39K", "quadrupole_coupling_size_MHz": 2.47, "highest_NQR_line_MHz": 1.27}, "F1": {"Vzz_1e21_V_per_m2": 25.7, "asymmetry": 0.02}, "F2": {"Vzz_1e21_V_per_m2": 26.1, "asymmetry": 0.04}, "F3": {"Vzz_1e21_V_per_m2": 25.4, "asymmetry": 0.02}, "F4": {"Vzz_1e21_V_per_m2": 25.0, "asymmetry": 0.02}}}, "structure": {"cell": {"a": 15.002, "b": 4.302, "c": 7.091, "beta": 106.04}, "sites": [["K", "2a", 0, 0, 0], ["K", "2b", 0, 0.3213, 0.5], ["K", "4c", 0.2145, 0.6869, 0.7285], ["F", "4c", 0.0701, 0.5049, 0.8622], ["F", "4c", 0.0817, 0.84, 0.3809], ["F", "4c", 0.1629, 0.1759, 0.9192], ["F", "4c", 0.1694, 1.1747, 0.488]], "relaxed_in": "r²SCAN", "starting_structure": "a calculated one from the Alexandria database"}, "ground_state": {"method": "r²SCAN", "program": "dft", "energy_above_hull_meV_per_atom": 35, "magnetic_order": "ferrimagnetic"}, "notes_on_the_results": {"notes": ["The remaining notes are on the crystal's structure and ground state.", "The crystal's relaxation moved far from the starting structure.", "The crystal lies 35 meV per atom above another structure of this formula, one from our own calculations in space group I4/mmm.", "Its opposed F moments are equal, as in an antiferromagnet, and it counts as ferrimagnetic only because no symmetry relates their sites."]}, "run_times": {"this_property": ["r²SCAN single point with electric field gradients (12 atoms, 200 k-points, spin-polarised): 30 s on 16 vCPUs (Intel Xeon)."]}}